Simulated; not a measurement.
{"formula": "ThCr4Al8", "space_group": "I4/mmm", "property": "magnetocrystalline anisotropy and orbital moments", "method": {"name": "r²SCAN with spin–orbit coupling, in the projected form, by second variation, summed by tetrahedra, without the spins' canting", "program": "dft", "known_error": "On 20 ferromagnetic metals in our tests, given their measured structures and orders, it had the measured easy direction for 16 and the anisotropy constant within a factor of two for 10, but another order can reverse its sign. r²SCAN has no unique form for spins that can tilt. On 60 random magnets with small cells, in the DFT code but with smearing, older PAW data and coarser k-meshes, the spin–orbit part in its multicollinear form, which we trust less, differed from the projected form's by a median of 21%, and had the other sign for 6."}, "notes": ["With so heavy an element, second variation can be a third off a self-consistent result.", "The anisotropy is for 0 K, and includes the dipolar energy. We haven't tested the orbital moments against measurements.", "The remaining notes are on the crystal's structure and ground state.", "r²SCAN puts the magnetic metals Cr, Fe and Co too low in energy beside many of their compounds, so one that has been made can seem unstable, most of all where that element is among its competing phases.", "r²SCAN can give a metal moments that are too large, or that the real one lacks, and can choose the wrong order."], "values": {"anisotropy_constant_MJ_per_m3": 1.07, "anisotropy_energy_meV_per_magnetic_atom": 0.36, "easy_axis": "c", "direction_is_clear_of_the_k_point_error": true, "orbital_moments_μB": {"spins along c": {"Cr": -0.002}, "spins along a": {"Cr": -0.014}}}, "structure": {"cell": {"a": 9.096, "c": 5.186}, "sites": [["Th", "2a", 0, 0, 0], ["Cr", "8f", 0.25, 0.25, 0.25], ["Al", "8i", 0.3529, 0, 0], ["Al", "8j", 0.2753, 0.5, 0]], "relaxed_in": "r²SCAN", "starting_structure": "a calculated one from the Materials Project"}, "ground_state": {"method": "r²SCAN", "program": "dft", "energy_above_hull_meV_per_atom": 6, "magnetic_order": "antiferromagnetic"}, "notes_on_the_results": {"notes": ["In the calculated order, spins are opposed in all of the Cr–Cr pairs at 2.59 Å. The real crystal's pattern can be another.", "Spin–orbit coupling is added to the collinear state by second variation. In r²SCAN the spin moments within atomic spheres are Cr ±2.90 μB.", "The easy axis is c. Spins at right angles to it, along a, cost 0.358 meV per magnetic atom more, so K = 1.07 MJ/m³, to within about 0.07 from the k-points and how they are summed.", "In meV per magnetic atom, the energy along a less that along c is made of +0.41 from spin–orbit coupling in second variation with smearing, +0.04 from removing the smearing and −0.09 from the dipolar fields between the atoms (without a sample's shape). Half the change in each element's spin–orbit energy is Th +0.45, Cr −0.07, Al +0.00. That splits what two elements cause together equally between them, and would add up to the first part if second order were exact.", "Orbital moments are means over a site's atoms, projected on orthogonalised (Löwdin) atomic orbitals, in second variation, and positive where parallel to the atom's spin.", "The dipolar part is summed over the spin density of the run without spin–orbit coupling. It leaves out each atom's field on itself, taking an atom to be all the points that lie nearest to it.", "In its projected form, r²SCAN sees the spin density only along the direction that is being tested, so a tilt of the spins away from that direction has no exchange field. Symmetry lets the spins cant when they lie along some of these directions. The projected form leaves out the energy of that canting, which can exceed the whole anisotropy, and reverse its sign.", "The finest k-mesh has 864 points. The directions' energies are summed on it by tetrahedra, which have no smearing but converge more slowly with the k-mesh. The density, the spin and orbital moments and the elements' shares have a Gaussian smearing of 0.1 eV. The PAW data and the cutoff, of 528 eV, are the defaults of the DFT code."]}, "run_times": {"this_property": ["r²SCAN single point (26 atoms, 108 k-points, spin-polarised): 45 s on 8 vCPUs (Intel Xeon).", "NumPy and SciPy, dipolar sum over the spin density: 21 s on 8 vCPUs (Intel Xeon).", "r²SCAN single point with force-theorem magnetic anisotropy, continued from the converged state (26 atoms, 108 k-points, 864-point k-mesh for the non-self-consistent bands, spin-polarised): 4.7 min on 8 vCPUs (Intel Xeon).", "Together these used 47 vCPU-minutes."]}}